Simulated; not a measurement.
{"formula": "Li7Ge2", "space_group": "Cmmm", "property": "surface energy and work function", "of": {"face": "(1 1 0)", "termination": "half a plane of Li, with 2 Li at 1.19 Å beneath it as cut"}, "method": {"name": "r²SCAN on a slab", "program": "dft"}, "notes": ["The cut leaves half of one plane on each side, and a face that ends in a whole plane can have very different values.", "The slab is bare and stoichiometric. A learned potential (PET-OMat) chose its cut and starting positions, from which r²SCAN relaxed it.", "The remaining notes are on the crystal's structure and ground state.", "A real form can lie above another if it is made at high pressure or temperature. DFT can also misrank two forms, as r²SCAN puts rutile above anatase, and hcp Co above bcc."], "caution": "Some of these results are doubtful; see the notes after them.", "values": {"surface_energy_J_per_m2": null, "work_function_eV": null}, "structure": {"cell": {"a": 9.16, "b": 13.179, "c": 4.477}, "sites": [["Li", "2a", 0, 0, 0], ["Li", "2c", 0.5, 0, 0.5], ["Li", "4g", 0.3399, 0, 0], ["Li", "4j", 0, 0.1722, 0.5], ["Li", "8p", 0.1831, 0.161, 0], ["Li", "8q", 0.1574, 0.3423, 0.5], ["Ge", "4h", 0.154, 0, 0.5], ["Ge", "4i", 0, 0.3204, 0]], "relaxed_in": "r²SCAN", "starting_structure": "a calculated one from the Materials Project", "slab": {"atoms": 72, "thickness_A": 15.0, "surface_cell": {"a": 8.02, "b": 8.95, "gamma": 90.0}}}, "ground_state": {"method": "r²SCAN", "program": "dft", "energy_above_hull_meV_per_atom": 19, "magnetic_order": "none"}, "notes_on_the_results": {"notes": ["More than 3.5 Å below the face, neighbouring atoms move 0.5 Å against each other as the slab relaxes, so it may no longer be a piece of this crystal. So its figures are unreliable, and none is given as a value.", "The cut breaks 41.8 Li–Li (2.53 to 3.05 Å) and 16.7 Li–Ge (2.70 to 2.91 Å) bonds per nm², besides 5.6 Li–Li (3.14 Å) contacts, for the two new faces together.", "The remaining notes are on the crystal's structure and ground state.", "Another structure of this formula, one built by analogy with a form of Li₇Pb₂, in space group P-3m1, lies 9 meV per atom below the crystal."], "on_the_method": {"known_error": "None applies, since it gives no value."}}, "run_times": {"this_property": ["The learned potential PET-OMat, first guess at the structure, which DFT may not use (18 atoms): 11 s on 4 vCPUs (AMD EPYC).", "The learned potential PET-OMat, screening and relaxations of candidate slabs, 4 runs: from 2.4 min (at most 112 atoms, 1 face) to 8.7 min (at most 112 atoms, 13 faces) on 16 vCPUs (AMD EPYC), summing to 18 min.", "r²SCAN relaxation in a fixed cell, 5 runs (cell with vacuum): from 26 s (54 atoms, 27 k-points, 4 steps) to 84 s (72 atoms, 25 k-points, 9 steps) on 16 vCPUs, summing to 3.8 min.", "r²SCAN single point, 9 runs: from 12 s (18 atoms, 819 k-points) to 52 s (72 atoms, 49 k-points, cell with vacuum) on 16 vCPUs, summing to 4.8 min.", "Together these used 7.2 vCPU-hours.", "These runs were for 5 cuts of its faces together."]}}